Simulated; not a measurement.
{"film": "amorphous In–Ga oxide (In:Ga = 2:1)", "defect": "one added F", "series": "Added F atoms in amorphous In–Ga oxide (In:Ga = 2:1), from site to site", "method": "Plane-wave PAW DFT in our DFT code, at the one k-point (¼, ¼, ¼) and at the film's own fixed lattice. r²SCAN found the structures, with the middle of a smooth cutoff at 330 eV in the searches and then at 540 eV. HSE06, DD-PBE0 and HISS are single points at those structures, at 510 eV. DD-PBE0 has 1/ε∞ = 0.259 of exact exchange, by the film's calculated ε∞, and HISS is a double range-separated hybrid. An even number of electrons was relaxed without spin, and then tested for a lower magnetic state in r²SCAN, but not in the hybrids. \"HSE06, relaxed\" is no single point, but has each structure converged again in HSE06. At each charge DFT relaxed starting structures about the site. Where a first round of those gave a form of the wanted sort, with an even number of electrons, a learned potential proposed more. The lowest form of that sort was taken, which needn't be the lowest in the cell. Where hops were searched, it then settled, step by step, into any lower minimum that it reaches with its charge kept, either over less than 0.2 eV or, if that minimum is no hop away, by a way no higher than its lowest hop. The film wasn't annealed about it. Only the ion F⁻ was searched, between the film's atoms or in the place of an O that it pushes out. The first starts lay within about 3.5 Å of the chosen O, and were followed wherever they relaxed to. A formation energy has the Fermi level at the same method's conduction edge, counts F from ½F₂ at rest, and has Kumagai and Oba's correction for a charge's images. The edges are from a 2×2×2 mesh through Γ. Electrons that spread over more than a quarter of the atoms are the band's, and give no value. Atoms' charges and spins, lengths and harmonic wavenumbers are r²SCAN's, the last with all but the defect's own atoms held. A free energy adds the ideal gases, those atoms' modes and an O₂'s spin states, less the chosen O's three modes for each O of the film that those atoms include or replace, and no other change in the film's vibrations or edges. To see whether the glass itself had relaxed, each of r²SCAN's forms was undone and relaxed, which can miss a gain. A form one hop away wasn't, and may include one. It's the end of a hop that was recorded, and others may end lower. In, Ga and Zn count as bonded to O, F or N within 2.65, 2.35 and 2.5 Å, and to Cl within 0.35 more. Two anions are bonded within 2.1 Å, or 2.3 with Cl. A metal's count of O leaves out an added O₂. Its bond to O is broken or made if it passes that length by 0.15 Å on both sides. Coordinates are in Å from the middle of the defect's anions, or from the O that has most of a lone hole, as are a form's distances to the chosen site and to other forms. The film's change leaves out any atom that is added or taken out, with its bonds.", "film's_making": "The film is modelled by 8 cubic, periodic and stoichiometric cells of 180 atoms, with no surface and no hydrogen of their own. A learned potential cooled each from a melt, at 10 K/ps from 1,900 to 700 K, at no pressure. r²SCAN relaxed the cells to zero pressure, though a cube keeps a shear stress of about 1 GPa, and aged them: it put a vacancy (neutral, and +2) or a proton at each O, or a hydride beside each metal atom, relaxed, undid that and relaxed again, and kept any form that was over 0.04 eV lower with no O–O or metal–metal bond. A wider search can still find lower ones. A sputtered or ALD film isn't made so, and its structure may differ.", "known_errors": "At 30 sites of ten such defects in three compositions, r²SCAN's search was repeated with up to twice the starts and other random shakes. Of their 55 forms, 51 kept their energy within 0.05 eV. The other four differed by 0.3 to 0.5 eV (20 to 35% of r²SCAN's mean gap), two each way, so a search can miss a lower form. In cells four times as large, relaxed again in r²SCAN at the lower cutoff and with no new search, 55 formation energies moved by 0.13 eV, and 39 levels by 0.12 (root mean squares; both about 9% of that gap). Those of charged added O, of two holes and of two trapped electrons moved by up to 0.5. At the same structures, 16 r²SCAN levels differed in VASP by 0.04 eV, and 47 formation energies by 0.08 (root mean squares; 3 and 6% of that gap).", "lab_check": "No energy or level of this defect in an amorphous film was compared with a measurement, so those and their trends with composition are unchecked. In crystals, the enthalpies of making ZnF₂ and GaF₃ from their metals' oxides and F₂, with O₂ given off, were compared with measured ones, at 298 K and with r²SCAN's harmonic modes. HSE06's were 2.5% off (0.05 eV for each F; a root mean square), within our bar of 0.2 eV, r²SCAN's and DD-PBE0's 3%, and HISS's 6%. HSE06's gap of amorphous InGaZnO₄ is 21% under measured ones, and DD-PBE0's and HISS's are 8 to 9% over.", "cell": {"atoms": "In48 Ga24 O108", "side_Å": 13.25, "film's_density_g/cm³": 6.44}, "site": "cell 1, site 125, an O that was chosen at random, apart from its cell's others", "cell's_gap_eV": {"r²SCAN": 1.44, "HSE06": 2.44, "DD-PBE0": 3.22, "HISS": 3.4, "HSE06, relaxed": 2.55}, "calculated_static_permittivity_in_the_correction": 14.8, "charges": [{"charge": "−1", "starting_structures": "45", "it_is": "a fluoride ion", "its_anions": [{"atom": "F", "its_metals_(and_how_many_O_each_has)": "Ga at 2.19 Å (4 O), In at 2.25 Å (6 O), In at 2.32 Å (6 O)", "Bader_charge_e": -0.81}], "from_the_chosen_site_Å": 4.67, "film's_change": {"furthest_move": "O by 0.53 Å", "move_over_0.5_Å": "1 O"}, "atoms_within_3.5_Å_xyz": "F 0.00 0.00 0.00; Ga -0.80 1.65 1.19; In -0.01 -1.97 -1.09; In 0.71 1.34 -1.76; O 0.43 2.51 0.09; O 2.13 -0.57 -1.49; O 0.73 -2.40 0.91; O -2.41 1.12 0.36; O -0.46 0.48 2.62; O -0.20 -0.42 -2.71; In 1.35 -0.61 2.43; O -2.12 -1.59 -1.16; O 2.74 0.50 1.34; In -3.09 -0.92 0.49; Ga 3.33 0.20 -0.36; O -2.14 -1.73 2.11; O -1.03 2.50 -2.21", "its_own_atoms'_wavenumbers_cm⁻¹": [345, 272, 215], "formation_energy_eV": {"r²SCAN": -2.81, "HSE06": -2.7, "DD-PBE0": -3.06, "HISS": -3.33, "HSE06, relaxed": -2.73}, "of_which_the_images'_correction_in_r²SCAN_eV": 0.08, "to_add_for_a_free_energy_eV": {"against": "1 bar of F₂", "100 °C": 0.32, "250 °C": 0.45}}], "note_on_the_runs": "A run of rough relaxations has up to four, with the time of all and the steps of the longest.", "run_times": ["rough r²SCAN relaxations of a search, in our DFT code, 13 runs (180 to 181 atoms): 165 to 1,121 s each on 4 vCPUs (AMD EPYC, Intel Xeon).", "relaxations with a learned potential, and not DFT (181 atoms): 8 s on one shared H100.", "r²SCAN relaxation and single point, in our DFT code (181 atoms): 178 s on 8 vCPUs (AMD EPYC).", "single points in HSE06, DD-PBE0, HISS, with the search for lower states, in our DFT code (181 atoms): 995 s on 16 vCPUs (AMD EPYC).", "HSE06 relaxation and single point, in our DFT code (181 atoms): 596 s on 16 vCPUs (AMD EPYC).", "r²SCAN force constants by finite differences, in our DFT code, 2 runs (180 to 181 atoms): 189 to 598 s each on 8 vCPUs (AMD EPYC, Intel Xeon).", "the molecule F₂ in each method, with its modes, in our DFT code (2 atoms): 170 s on 8 vCPUs (AMD EPYC).", "rough r²SCAN relaxations of a search, in our DFT code (180 atoms): 18 s on one H200.", "r²SCAN relaxation and single point, in our DFT code (180 atoms): 16 s on one H200.", "single points in HSE06, DD-PBE0, HISS, with the search for lower states, in our DFT code (180 atoms): 48 s on one H200.", "HSE06 relaxation and single point, in our DFT code (180 atoms): 24 s on one H200.", "single points in r²SCAN, HSE06, DD-PBE0, HISS, with the search for lower states, in our DFT code (180 atoms): 141 s on one H200.", "single points in HSE06, with the search for lower states, in our DFT code (180 atoms): 38 s on one H200."]}